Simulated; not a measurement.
{"formula": "TbAgSn", "space_group": "P6_3mc", "property": "plasma frequency and Fermi velocity", "method": {"name": "r²SCAN", "program": "Our DFT code and BoltzTraP2 26.3.1", "known_error": "In our tests on 28 metals, its plasma frequencies missed the measured ones by 13% in the median and were mostly too high, most of all in the magnets Fe and FeSn, at 1.7 and 2.6 times the measured."}, "notes": ["BoltzTraP2 interpolated the bands from 308 irreducible k-points. The sums over the Fermi surface are at 300 K, without spin–orbit coupling. The plasma frequency is Drude's, unscreened. All electrons are taken to have one mean free path λ, which isn't calculated. Correlations that make electrons heavier are left out.", "The remaining notes are on the crystal's structure and ground state.", "Tb is calculated as trivalent, with its 4f electrons held in the core, so their moment and levels are left out. Its PAW file is pslibrary's, regenerated with an added f projector that was set by agreement with VASP.", "The ground state's values with spin–orbit coupling are our DFT code's without it, plus the changes that VASP finds in r²SCAN, since our DFT code can't add it with our PAW files that hold 4f electrons in the core."], "structure": {"cell": {"a": 4.707, "c": 7.444}, "sites": [["Tb", "2a", 0, 0, 0], ["Ag", "2b", "1/3", "2/3", 0.1846], ["Sn", "2b", "1/3", "2/3", 0.78]], "relaxed_in": "r²SCAN", "starting_structure": "a calculated one from the Materials Project"}, "values": {"plasma_frequency_eV": 1.85, "rms_fermi_velocity_1e5_m_per_s": 5.1, "resistivity_times_mean_free_path_1e-16_ohm_m2": 81.5, "lowest_plasma_frequency_eV": 1.27, "highest_plasma_frequency_eV": 2.08, "resistivity_times_mean_free_path_along_best_axis_1e-16_ohm_m2": 67.2, "resistivity_times_mean_free_path_along_worst_axis_1e-16_ohm_m2": 142}, "ground_state": {"method": "r²SCAN", "program": "our DFT code", "energy_above_hull_meV_per_atom": 0, "magnetic_order_without_4f_moments": "none"}, "notes_on_the_results": {"notes": ["The plasma frequency is 2.08 eV in the ab plane and 1.27 along c, with a root mean square of 1.85. On their own k-mesh, these sums have 0.12 states per eV and atom at the Fermi level.", "The resistivity times λ is 67.2 × 10⁻¹⁶ Ω m² in the ab plane and 142 along c, with a harmonic mean of 81.5."]}, "run_times": {"this_property": ["Our DFT code, r²SCAN single point with band energies, 2 runs (6 atoms, 486 k-points): 14 s (bands at 56 k-points) and 30 s (bands at 120 k-points) on 4 vCPUs (AMD EPYC).", "Our DFT code, r²SCAN single point with band energies, 3 runs (6 atoms, 486 k-points): from 11 s (bands at 320 k-points) to 15 s (bands at 308 k-points) on 16 vCPUs (AMD EPYC), summing to 39 s.", "BoltzTraP2, band interpolation and Boltzmann transport, 3 runs (6 atoms, 4 bands): from 3 s (120 irreducible k-points) to 5 s (308 irreducible k-points) on 4 vCPUs (AMD EPYC), summing to 12 s.", "Together these used 14 vCPU-minutes."]}}